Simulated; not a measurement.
{"formula": "TiNiAuAl", "space_group": "F-43m", "property": "orbital make-up of the electronic states", "method": {"name": "r²SCAN, with Löwdin's projections of the states", "program": "our DFT code", "known_error": "In our tests on 61 crystals, our DFT code and VASP agreed within 0.05 eV on a centre and 1 point on a share nine times in ten, but another choice of orbitals often changes a share by 10 to 60% of itself, and typically moves a centre by 0.1 eV, or by 0.3 for an early metal's d and 0.7 for a metal's p."}, "notes": ["Our DFT code projects the states on free atoms' orbitals, made orthogonal by Löwdin's method, and our own script averages over energy, so counts and shares are approximate.", "A shell's centre is the mean energy of the middle 80% of its filled states, over all its element's atoms, and its marks are the means around their 10% and 90% points. Its count includes its share of the bonds, so a formally empty shell has one too.", "Energies are from the Fermi level, and states are counted down to −12 eV, or −17 for Ti 3d and Al 3p. A shell may have gaps between its marks, so its centre is a mean and needn't be a level. Weight in a distant band can pull a mark far out, and the centre too.", "Densities of states are of both spins, and are converged to about 5%, except beside narrow peaks and in dips. Those at the Fermi level are averaged over about 0.1 eV, so beside a steep edge they take in its tail.", "The rest of the states lies in shells that aren't named, such as most elements' outer s, or in no orbital, as between the atoms. Most metals' empty p shells aren't projected on, so their neighbours' counts and shares take in part of that weight.", "These states are calculated without spin–orbit coupling, which would split Au 5d."], "values": {"filled_shells": {"Ti 3d": {"electrons_per_atom": 2.9, "centre_eV": -2.33, "lower_mark_eV": -6.3, "upper_mark_eV": -0.2}, "Ni 3d": {"electrons_per_atom": 8.9, "centre_eV": -1.85, "lower_mark_eV": -2.9, "upper_mark_eV": -0.7}, "Au 5d": {"electrons_per_atom": 9.5, "centre_eV": -6.07, "lower_mark_eV": -6.9, "upper_mark_eV": -4.2}, "Al 3p": {"electrons_per_atom": 2.7, "centre_eV": -3.84, "lower_mark_eV": -7.2, "upper_mark_eV": -0.8}}, "states_at_the_fermi_level_per_eV_per_atom": 0.6, "mean_states_per_eV_per_atom_in_ranges_from_the_fermi_level": {"−1.5 to 0 eV": 0.68, "−0.3 to 0 eV": 0.78, "0 to 0.3 eV": 0.43, "0 to 1.5 eV": 0.91}, "shares_at_the_fermi_level_percent": {"Ti 3d": 47, "Ni 3d": 27, "Al 3p": 12, "Au 5d": 6, "the rest": 8}, "states_at_the_fermi_level_per_eV_per_atom_of_its_element": {"Ti 3d": 1.13, "Ni 3d": 0.65, "Au 5d": 0.15, "Al 3p": 0.29}}, "structure": {"cell": {"a": 6.154}, "sites": [["Ti", "4a", 0, 0, 0], ["Ni", "4c", 0.25, 0.25, 0.25], ["Au", "4d", 0.75, 0.75, 0.75], ["Al", "4b", 0.5, 0.5, 0.5]], "relaxed_in": "r²SCAN", "starting_structure": "a calculated one from the Alexandria database"}, "ground_state": {"method": "r²SCAN", "program": "our DFT code", "energy_above_hull_meV_per_atom": 105, "magnetic_order": "none"}, "notes_on_the_results": {"notes": ["Within 1.5 eV of the Fermi level the density of states, per eV and atom and averaged over about 0.1 eV, is highest (1.78) at +1.10 eV. It stays above half of that from +0.83 to +1.48 eV. Within 1.5 eV of the Fermi level it is lowest (0.12) at −1.40 eV."]}, "run_times": {"this_property": ["Our DFT code, r²SCAN single point with density of states (4 atoms, 10×10×10 k-mesh, 19×19×19 k-mesh for the density of states): 30 s on 4 vCPUs (Intel Xeon)."]}}